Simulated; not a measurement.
{"formula": "ScAlCO", "space_group": "R-3m", "property": "Seebeck coefficient against doping and temperature", "of": {"carriers": "electrons"}, "method": {"name": "Boltzmann equation at a constant relaxation time, on r²SCAN's bands with spin–orbit coupling", "program": "The DFT code and BoltzTraP2 26.3.1", "known_error": "In our tests on 18 doped crystals with gaps under 1 eV in r²SCAN, it missed 76 measured coefficients by 24 μV/K in the median, and nine in ten by under 100. Our checks add no k-points between the lines that a note describes, so a value can occasionally be off by several times what they show, above all where many bands cross near an edge, as in a supercell."}, "notes": ["Each mass is that of one parabolic band with as many electrons and the same conductivity or Seebeck coefficient. Those are of the electrons alone, and count the undoped crystal's own among them.", "The values without an axis are for grains of all orientations side by side.", "While one sign of carrier conducts, the coefficient depends on how the relaxation time changes with energy, and not on its length. The second set of values has scattering in proportion to the density of states, which in doped crystals missed measurements by more, nearly always falling short, and sometimes had the wrong sign.", "The highest power factor is sought among the dopings of 10¹⁷ to 10²¹ per cm³ that give the coefficient the carriers' own sign, and leave the Fermi level within 0.5 eV of the gap.", "Doping only moves the Fermi level in the static crystal's bands, which is crude at 10²¹ per cm³. Phonon drag and polarons are left out, and whether the crystal can be so doped or so heated isn't calculated.", "The remaining notes are on the crystal's structure and ground state.", "A real form can lie above another if it is made at high pressure or temperature. DFT can also misrank two forms, as r²SCAN puts rutile above anatase, and hcp Co above bcc."], "caution": "Some of these results are doubtful; see the notes after them.", "structure": {"cell": {"a": 3.27, "c": 30.08}, "sites": [["Sc", "3a", 0, 0, 0], ["Sc", "3b", 0, 0, 0.5], ["Al", "6c", 0, 0, 0.2391], ["C", "6c", 0, 0, 0.1181], ["O", "6c", 0, 0, 0.3002]], "relaxed_in": "r²SCAN", "starting_structure": "a measured one from the Crystallography Open Database"}, "values": {"net_doping_per_cm3": [1e+18, 1e+19, 1e+20, 1e+21], "seebeck_coefficient_microvolt_per_K": {"300 K": [-551, -355, -170, -44], "600 K": [-507, -442, -250, -81], "900 K": [-68, -333, -291, -111]}, "seebeck_coefficient_with_scattering_by_density_of_states_microvolt_per_K": {"300 K": [-500, -304, -125, -32], "600 K": [-422, -391, -203, -56], "900 K": [76, -226, -246, -76]}, "seebeck_coefficient_by_axis_microvolt_per_K": {"a": {"300 K": [-553, -356, -172, -45], "600 K": [-499, -444, -252, -82], "900 K": [-47, -324, -293, -111]}, "c": {"300 K": [-540, -343, -155, -25], "600 K": [-603, -417, -222, -66], "900 K": [-510, -451, -272, -110]}}, "conductivity_over_relaxation_time_1e18_per_ohm_m_s": {"300 K": [0.054, 0.54, 5.3, 44], "600 K": [0.061, 0.5, 4.9, 42], "900 K": [0.42, 0.61, 4.4, 38]}, "conductivity_over_relaxation_time_by_axis_1e18_per_ohm_m_s": {"a": {"300 K": [0.072, 0.72, 7.1, 62], "600 K": [0.083, 0.68, 6.7, 58], "900 K": [0.6, 0.85, 6.1, 53]}, "c": {"300 K": [0.018, 0.18, 1.6, 8.3], "600 K": [0.015, 0.14, 1.3, 8.0], "900 K": [0.058, 0.13, 1.1, 7.7]}}, "undoped_seebeck_coefficient_microvolt_per_K": {"300 K": -80, "600 K": -37, "900 K": -20}, "undoped_seebeck_coefficient_with_scattering_by_density_of_states_microvolt_per_K": {"300 K": -42, "600 K": 93, "900 K": 119}, "undoped_seebeck_coefficient_by_axis_microvolt_per_K": {"a": {"300 K": -13, "600 K": -4, "900 K": 1}, "c": {"300 K": -1137, "600 K": -673, "900 K": -516}}, "undoped_conductivity_over_relaxation_time_1e18_per_ohm_m_s": {"300 K": 3.3e-05, "600 K": 0.034, "900 K": 0.42}, "undoped_conductivity_over_relaxation_time_by_axis_1e18_per_ohm_m_s": {"a": {"300 K": 4.7e-05, "600 K": 0.049, "900 K": 0.6}, "c": {"300 K": 6e-06, "600 K": 0.005, "900 K": 0.052}}, "undoped_carriers_of_each_sign_per_cm3": {"300 K": 320000000000000.0, "600 K": 3.5e+17, "900 K": 4.6e+18}, "fermi_level_above_the_conduction_band_bottom_eV": {"300 K": [-0.1, -0.04, 0.03, 0.2], "600 K": [-0.25, -0.14, -0.01, 0.2], "900 K": [-0.31, -0.25, -0.07, 0.18]}, "conductivity_mass_in_electron_masses": {"300 K": [0.52, 0.52, 0.53, 0.64], "600 K": [0.57, 0.57, 0.58, 0.68], "900 K": [0.63, 0.63, 0.64, 0.74]}, "seebeck_mass_in_electron_masses": {"300 K": [1.6, 1.6, 1.6, 1.5], "600 K": [1.6, 1.6, 1.6, 1.4], "900 K": [1.5, 1.5, 1.5, 1.4]}, "highest_power_factor_over_relaxation_time_1e10_W_per_m_K2_s": {"300 K": 16, "600 K": 38, "900 K": 55}, "doping_at_that_power_factor_per_cm3": {"300 K": 2e+20, "600 K": 3e+20, "900 K": 5e+20}, "seebeck_coefficient_at_that_power_factor_microvolt_per_K": {"300 K": -134, "600 K": -157, "900 K": -168}, "gap_of_these_bands_eV": 0.62}, "ground_state": {"method": "r²SCAN", "program": "dft", "energy_above_hull_meV_per_atom": 15, "magnetic_order": "none"}, "notes_on_the_results": {"notes": ["The undoped crystal's own electrons and holes change the coefficient by 10 μV/K or more up to 10¹⁸ per cm³ at 600 K and up to 10¹⁹ at 900 K, and the second set's often at heavier doping and lower temperature too. Those values hang on the gap, and on giving electrons and holes the same relaxation time. r²SCAN usually makes a gap too narrow. HSE06 gives these bands a gap of 1.18 eV.", "The bands have a gap of 0.62 eV, against a gap of 0.62 eV without spin–orbit coupling.", "Within 0.3 eV of their bottom, the conduction bands have minima at the zone-boundary point k = (0, 0.5, 1) (3 valleys). Here k is in the reciprocal axes of the conventional cell. Valleys with a barrier of under 15 meV between them count as one. Where two bands cross, the interpolation can make the crossing look like a valley.", "The sums count the calculated bands' states within 1.2 eV of the band edges, with BoltzTraP2's limit on the Fermi function's argument (fd._FD_XMAX) set to 60. For the second set, our script finds the mean squared velocity at each energy in bins of 0.005 meV, on up to eight randomly shifted k-meshes.", "BoltzTraP2 interpolated the bands from 437 k-points that symmetry leaves distinct, and misses further points near the edges by about 1 meV. The crystal's lattice planes lie up to 10.0 Å apart, so each k-point near a band edge was put on a line of 12 across the zone, at right angles to those planes. As a check, the sums were repeated with lines of half as many, and with a Fourier series that is smoother from one line to the next, each time with other random shifts. That changes the given tables of Seebeck coefficients and conductivities by 3% or less, with a coefficient's size taken as at least 86 μV/K and at most 500.", "The undoped values hang on the gap, and the coefficient above all on the assumption that electrons and holes have the same relaxation time. At 600 and 900 K the two sets disagree even in its sign, so the bands alone don't settle it. At 300 K they hold only for a perfect crystal, since a real one's defects can outnumber so few carriers.", "The remaining notes are on the crystal's structure and ground state.", "The crystal lies 15 meV per atom above another structure of this formula, one from the Materials Project in space group P6_3mc.", "At its size, the gap in r²SCAN is typically 20 to 40% too narrow, by our tests, and can be under half the real one."]}, "run_times": {"this_property": ["r²SCAN+SOC single point with band energies, 3 runs (8 atoms, 196 k-points): from 7 s (bands at 49 k-points) to 10 s (bands at 110 k-points) on 16 vCPUs (AMD EPYC), summing to 26 s.", "r²SCAN+SOC single point with band energies (8 atoms, 196 k-points, bands at 167 k-points): 59 s on 4 vCPUs (Intel Xeon).", "BoltzTraP2, band interpolation and Boltzmann transport, 3 runs (8 atoms, 6 bands): from 8 s (320 irreducible k-points) to 11 s (437 irreducible k-points) on 4 vCPUs (AMD EPYC), summing to 30 s.", "BoltzTraP2, band interpolation and search for valleys (8 atoms, 6 bands, 276 irreducible k-points): 5 s on 4 vCPUs (AMD EPYC).", "Together these used 13 vCPU-minutes."]}}